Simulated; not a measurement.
{"formula": "Ba2SrCu3O6", "space_group": "P4/mmm", "property": "altermagnetism and spin splitting", "method": {"name": "r²SCAN+U (U = 3 eV on Cu)", "program": "dft", "known_error": "Its classing of a given order agreed with a second analysis for all 137 antiferromagnets in our tests, so it is as sure as the calculated order and structure."}, "notes": ["These values belong to the calculated collinear order, which may well not be the real one, and another order would have others.", "The remaining notes are on the crystal's structure and ground state.", "r²SCAN+U can choose the wrong magnetic order, or give one to a crystal that really has none."], "caution": "The crystal's structure or ground state is in some doubt; see the notes after the results.", "values": {"is_altermagnet": false, "largest_spin_moment_within_a_sphere_μB": 0.48}, "structure": {"cell": {"a": 3.879, "c": 12.301}, "sites": [["Ba", "2g", 0, 0, 0.2999], ["Sr", "1a", 0, 0, 0], ["Cu", "1d", 0.5, 0.5, 0.5], ["Cu", "2h", 0.5, 0.5, 0.1437], ["O", "2h", 0.5, 0.5, 0.3564], ["O", "4i", 0, 0.5, 0.1393]], "relaxed_in": "r²SCAN+U (U = 3 eV on Cu)", "starting_structure": "a calculated one, made by putting other elements into a structure from the Materials Project or the Crystallography Open Database and relaxing it with the learned potential PET-OMat"}, "ground_state": {"method": "r²SCAN+U", "program": "dft", "energy_above_hull_meV_per_atom": 52, "magnetic_order": "antiferromagnetic"}, "notes_on_the_results": {"notes": ["In the calculated order, spins are opposed in all of the Cu2–Cu2 pairs at 3.54 Å and in all at 3.88 Å. An element's sites are numbered as they come in the structure. The real crystal's pattern can be another.", "It isn't an altermagnet, since a translation takes one spin's atoms to the other's, which makes the two spins' bands the same at every k-point. None of the orders that were searched is one.", "The remaining notes are on the crystal's structure and ground state.", "The ground state's Fermi level lies about 0.4 eV below a gap of about 0.6 eV, with 2 holes between them for every 24 atoms.", "The crystal comes out as a metal with its U, which suits insulators: a U favours moments, and an order of charges or orbitals that would open a gap can be missed."]}}